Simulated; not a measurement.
{"formula": "YAuZn4", "space_group": "P-6m2", "property": "Mössbauer parameters", "of": {"nucleus": "197Au"}, "method": {"name": "r²SCAN", "program": "dft", "known_error": "Those of linear gold(I) were 11 to 38% too small, and those of square-planar gold(III) up to 1.9 mm/s off, most of all where the measured one is near zero."}, "notes": ["Spin–orbit coupling is left out, which can move the gradients at and beside Au. In our tests it moved some heavy elements' by next to nothing, and Bi's in Bi₂Se₃ by over half.", "The line was fitted to shifts from −1.47 to +2.45 mm/s, so one outside that range may be further off."], "values": {"sites": {"Au": {"isomer_shift_mm_per_s": null, "quadrupole_splitting_mm_per_s": -1.53, "Vzz_1e21_V_per_m2": -14.4, "asymmetry": 0, "Vzz_axis": "along c"}}}, "structure": {"cell": {"a": 5.27, "c": 4.307}, "sites": [["Y", "1a", 0, 0, 0], ["Au", "1c", "1/3", "2/3", 0], ["Zn", "1e", "2/3", "1/3", 0], ["Zn", "3k", 0.5028, 0.4972, 0.5]], "relaxed_in": "r²SCAN", "starting_structure": "a calculated one, made by putting other elements into a structure from the Materials Project or the Crystallography Open Database and relaxing it with the learned potential PET-OMat"}, "ground_state": {"method": "r²SCAN", "program": "dft", "energy_above_hull_meV_per_atom": 17, "magnetic_order": "none"}, "notes_on_the_results": {"notes": ["The parameters are for atoms at rest. Velocities are for the γ ray of 77.3 keV. The splitting has the sign of eQVzz, for the ground level's tabulated quadrupole moment Q of +547 mb (Stone, IAEA, INDC(NDS)-0833, 2021).", "At Au the isomer shift comes out as +3.71 mm/s.", "By Löwdin's projections in the DFT code, Au's d orbitals hold 9.69 electrons, and dxy + dx²−y² − (dxz + dyz)/2 − dz² is −0.02, with z along the axis of Vzz. These counts move charge from anions to cations, so they compare only between sites with like neighbours, and to about 0.03 electron. A positive imbalance makes Vzz more positive, but uneven p orbitals, which aren't counted, often outweigh it.", "The isomer shift is against a source in Pt, from the density at the nucleus by a straight line that is fitted to the measured shifts of 12 sites. It misses those by nearly a fifth of their range, so the shift isn't given as a value."]}, "run_times": {"this_property": ["r²SCAN single point with electric field gradients (6 atoms, 4,864 k-points): 33 s on 4 vCPUs (Intel Xeon).", "r²SCAN single point with electric field gradients on a coarser k-mesh as a check (6 atoms, 2,160 k-points): 23 s on 4 vCPUs (Intel Xeon).", "r²SCAN single point (6 atoms, 1,200 k-points): 23 s on 4 vCPUs (AMD EPYC).", "Together these used 5.3 vCPU-minutes."]}}